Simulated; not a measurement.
{"formula": "CeAu4Cd2", "space_group": "I4/mmm", "property": "Mössbauer parameters", "of": {"nucleus": "197Au"}, "method": {"name": "r²SCAN", "program": "dft", "known_error": "Those of linear gold(I) were 11 to 38% too small, and those of square-planar gold(III) up to 1.9 mm/s off, most of all where the measured one is near zero. These runs use the DFT code's usual PAW data, as the ground state did."}, "notes": ["The hyperfine field rests on the calculated magnetic order, leaves out its orbital and dipolar parts, which can be as large, and isn't given as a value. It has hardly been tested at this nucleus, and may be several times off.", "Spin–orbit coupling is left out, which can move the gradients at and beside Ce and Au. In our tests it moved some heavy elements' by next to nothing, and Bi's in Bi₂Se₃ by over half.", "The gradients are those of the magnetic state, whose order, uneven filling of the orbitals or slight distortion can give a site a gradient or an asymmetry that the structure's symmetry forbids.", "The line was fitted to shifts from −1.47 to +2.45 mm/s, so one outside that range may be further off.", "The remaining notes are on the crystal's structure and ground state.", "r²SCAN leaves the 4f electron of trivalent Ce at the Fermi level, which can make an insulator a metal. A partly filled 4f shell has several states in r²SCAN, and a calculation can end in one that is up to 0.1 eV per atom above the lowest.", "r²SCAN can give a metal moments that are too large, or that the real one lacks, and can choose the wrong order."], "values": {"sites": {"Au": {"isomer_shift_mm_per_s": null, "quadrupole_splitting_mm_per_s": 1.09, "Vzz_1e21_V_per_m2": 10.2, "asymmetry": 0.14, "Vzz_axis": "at right angles to c (towards a neighbouring Ce)", "contact_hyperfine_field_T": null}}}, "structure": {"cell": {"a": 7.178, "c": 5.58}, "sites": [["Ce", "2a", 0, 0, 0], ["Au", "8h", 0.3043, 0.3043, 0], ["Cd", "4d", 0, 0.5, 0.25]], "relaxed_in": "r²SCAN", "starting_structure": "a calculated one from the Open Quantum Materials Database"}, "ground_state": {"method": "r²SCAN", "program": "dft", "energy_above_hull_meV_per_atom": 0, "magnetic_order": "antiferromagnetic"}, "notes_on_the_results": {"notes": ["The parameters are for atoms at rest. Velocities are for the γ ray of 77.3 keV. The splitting has the sign of eQVzz, for the ground level's tabulated quadrupole moment Q of +547 mb (Stone, IAEA, INDC(NDS)-0833, 2021).", "At Au the isomer shift comes out as +3.29 mm/s.", "At Au the calculation gives a contact hyperfine field of size 1.1 T.", "By Löwdin's projections in the DFT code, Au's d orbitals hold 9.73 electrons, and dxy + dx²−y² − (dxz + dyz)/2 − dz² is +0.03, with z along the axis of Vzz. These counts move charge from anions to cations, so they compare only between sites with like neighbours, and to about 0.03 electron. A positive imbalance makes Vzz more positive, but uneven p orbitals, which aren't counted, often outweigh it.", "The isomer shift is against a source in Pt, from the density at the nucleus by a straight line that is fitted to the measured shifts of 12 sites. It misses those by nearly a fifth of their range, so the shift isn't given as a value."]}, "run_times": {"this_property": ["r²SCAN single point with electric field gradients (14 atoms, 726 k-points, spin-polarised): 4.9 min on 16 vCPUs (Intel Xeon).", "r²SCAN single point with electric field gradients on a coarser k-mesh as a check (14 atoms, 324 k-points, spin-polarised): 2.7 min on 16 vCPUs (Intel Xeon).", "r²SCAN single point, with its SCF unconverged (14 atoms, 324 k-points, spin-polarised): 6.9 min on 16 vCPUs (AMD EPYC).", "r²SCAN single point (14 atoms, 324 k-points, spin-polarised): 16 min on 32 vCPUs (AMD EPYC).", "Together these used 12 vCPU-hours."]}}